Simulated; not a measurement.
{"formula": "Hf2Pt2InBi", "space_group": "I-42d", "property": "refractive index and optical absorption", "method": {"name": "r²SCAN with spin–orbit coupling, by independent particles, with the shift that would give HSE06's gap without the coupling, and without excitons, local fields or phonons", "program": "dft", "known_error": "In our tests it missed 15 measured gaps of compounds of Tl, Pb or Bi by 0.4 eV on average, mostly too low, and eight refractive indices were 4% too high."}, "notes": ["Each transition is smeared by 0.1 eV, which limits how well an onset is placed.", "The onsets share the error of HSE06's gap. In our tests on nine compounds of Pd, Pt or Ir without moments, none an oxide, fluoride or chloride, HSE06 missed the measured gap by 0.3 eV on average, either way.", "The remaining notes are on the crystal's structure and ground state.", "In an intermetallic compound, boride, carbide or silicide of a transition metal, the gap in r²SCAN can be too wide as well as too narrow.", "With spin–orbit coupling a gap in r²SCAN is usually too narrow, so it needn't be nearer the real one than the gap without."], "values": {"refractive_index_at_long_wavelengths": 4.1, "electronic_permittivity": 16.8, "refractive_index_at_589_nm": 5.36, "refractive_index_at_589_nm_by_polarisation": {"across c": 5.3, "along c": 5.48}, "birefringence_at_long_wavelengths": 0.03, "birefringence_at_589_nm": 0.184, "abbe_number": null, "onset_of_direct_absorption_at_1_per_μm_eV": 1.35, "onset_above_band_gap_eV": 0.4, "onset_of_direct_absorption_at_10_per_μm_eV": 1.75, "direct_absorption_at_589_nm_per_μm": 26, "efficiency_of_an_ideal_solar_cell_0.5_μm_thick_by_direct_absorption_percent": 21.1}, "structure": {"cell": {"a": 6.408, "c": 12.845}, "sites": [["Hf", "8c", 0, 0, 0.2445], ["Pt", "8d", 0.2455, 0.25, 0.125], ["In", "4a", 0, 0, 0], ["Bi", "4b", 0, 0, 0.5]], "relaxed_in": "r²SCAN", "starting_structure": "a calculated one from the Open Quantum Materials Database"}, "ground_state": {"method": "r²SCAN", "program": "dft", "energy_above_hull_meV_per_atom": 0, "magnetic_order": "none"}, "notes_on_the_results": {"notes": ["Every transition is moved up by 0.15 eV, which without the coupling would make the least direct gap 1.05 eV, as in HSE06. The coupling narrows r²SCAN's least direct gap by 0.10 eV, to 0.80 eV, which the shift makes 0.95 eV. It narrows r²SCAN's band gap by 0.10 eV, and the same change turns the 1.05 eV in HSE06 into 0.95 eV.", "Direct absorption that is under 1 per μm, but can still matter in a thick piece, begins at the least direct gap of 0.95 eV.", "The polarisations' onsets lie close together: their spread, from where one reaches 1 per μm to where all do, is 0.02 eV.", "Up to 8 eV, the mean ε₂, smoothed, has a peak of 24 at 2.8 eV.", "Light of 589 nm lies above the direct gap, so the index there is the real part of a complex one, which we haven't tested and which can change fast with the wavelength. The mean index doesn't rise from 656 nm to 486, where it is 5.20 and 4.90, so it has no Abbe number.", "Sunlight (AM1.5G) offers 51.0 mA/cm² above the band gap of 0.95 eV, of which a film 500 nm thick on a mirror, with no reflection at its front, absorbs 35.2. With only the radiative loss of a perfect absorber with that gap, a film's efficiency would be 21.1%.", "Without the coupling, by the same functional and shift, absorption would reach 1 per μm at 1.45 eV, which is 0.40 eV above its band gap of 1.05 eV; at 589 nm the absorption would be 24 per μm and the index 5.48; a film's efficiency would be 21.9%."]}, "run_times": {"this_property": ["r²SCAN single point (12 atoms, 32 k-points): 15 s on 4 vCPUs (AMD EPYC).", "HSE06 single point with band energies (12 atoms, 75 k-points, bands at 4 k-points): 1.8 min on 16 vCPUs (AMD EPYC).", "r²SCAN+SOC single point with band energies (12 atoms, 75 k-points, with a search for the band edges over many further k-points): 40 s on 16 vCPUs (AMD EPYC).", "r²SCAN+SOC single point with independent-particle optics (12 atoms, 147 k-points, 3,969-point k-mesh for the optics, 180 empty bands): 53 min on 32 vCPUs (AMD EPYC).", "r²SCAN single point with independent-particle optics (12 atoms, 147 k-points, 3,969-point k-mesh for the optics, 90 empty bands): 7.9 min on 16 vCPUs (AMD EPYC).", "r²SCAN single point with independent-particle optics (12 atoms, 147 k-points, 90 empty bands): 14 min on 4 vCPUs (AMD EPYC).", "Together these used 32 vCPU-hours."]}}